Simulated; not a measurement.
{"formula": "BaPb2HgF8", "space_group": "Pmmm", "property": "band gap", "method": {"name": "HSE06, without phonons or spin–orbit coupling, but for the values that name the coupling", "program": "dft"}, "notes": ["The change that spin–orbit coupling makes to the gap is from HSE06 made self-consistent with it.", "In our tests on five halides of Tl or Pb, HSE06's gap with the coupling was 0.4 to 1.0 eV narrower than the measured one.", "Coordinates of k are in the reciprocal axes of the conventional cell."], "structure": {"cell": {"a": 4.212, "b": 5.879, "c": 8.276}, "sites": [["Ba", "1a", 0, 0, 0], ["Pb", "2t", 0.5, 0.5, 0.2644], ["Hg", "1c", 0, 0, 0.5], ["F", "2o", 0.5, 0.262, 0], ["F", "2p", 0.5, 0.2368, 0.5], ["F", "4u", 0, 0.2479, 0.2727]], "relaxed_in": "r²SCAN", "starting_structure": "a calculated one from the Alexandria database"}, "values": {"band_gap_eV": 4.02, "gap_type": "indirect", "valence_top_at": "zone-boundary point k = (0.5, 0.5, 0.5)", "conduction_bottom_at": "zone-boundary point k = (0, 0.5, 0)", "least_direct_gap_eV": 4.07, "least_direct_gap_at": "zone-boundary point k = (0, 0.5, 0)", "band_gap_with_spin_orbit_eV": 3.93, "least_direct_gap_with_spin_orbit_eV": 3.98}, "ground_state": {"method": "r²SCAN", "program": "dft", "energy_above_hull_meV_per_atom": 12, "band_gap_eV": 3.04, "band_gap_with_spin_orbit_eV": 2.96, "magnetic_order": "none"}, "notes_on_the_results": {"on_the_method": {"known_error": "In our tests on ten ionic halides to which it gave 4 to 6 eV, HSE06 was 1.1 to 2.6 eV narrower than the measured band gap."}}, "run_times": {"this_property": ["HSE06 single point with band energies, 2 runs (12 atoms, bands at 1 k-point): 10 s (16 k-points) and 18 s (32 k-points) on 16 vCPUs.", "HSE06+SOC single point with band energies (12 atoms, 16 k-points, bands at 1 k-point): 26 s on 16 vCPUs (AMD EPYC).", "Together these used 14 vCPU-minutes."]}}